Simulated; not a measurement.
{"formula": "Ca2RuO4", "space_group": "Pbca", "property": "infrared spectrum", "method": {"name": "PBEsol+U (U = 3.5 eV on Ru), from the harmonic vibrations at Γ and the Born charges", "program": "dft", "known_error": "In our tests of r²SCAN on 200 measured infrared and Raman lines of 41 crystals, half of the frequencies were within 1.6% and nine in ten within 7%, soft ones worst, but no intensity was compared with a measurement; none of those tests was in PBEsol+U."}, "notes": ["By symmetry, the optical modes are 9Ag + 9B1g + 9B2g + 9B3g, seen in Raman spectra alone; 11B1u + 11B2u + 11B3u, seen in infrared spectra alone; and 12Au, seen in neither.", "The lines are at their harmonic, transverse frequencies. Stability away from Γ wasn't calculated. Only some are described one by one, mostly the strongest. Intensities are areas, averaged over directions and for a mole of the formula as it's written. A relative one has the largest as 100, and is null where symmetry forbids the line. Brackets give the direction of the field that is absorbed. Only the main shares of the kinetic energy are given. A line with no motion named may still stretch bonds.", "The remaining notes are on the crystal's structure and ground state.", "r²SCAN can choose the wrong magnetic order, or give one to a crystal that really has none."], "caution": "The crystal's structure or ground state is in some doubt; see the notes after the results.", "structure": {"cell": {"a": 5.356, "b": 5.728, "c": 11.631}, "sites": [["Ca", "8c", -0.0004, 0.0675, 0.3532], ["Ru", "4a", 0, 0, 0], ["O", "8c", 0.0754, 0.0248, 0.8357], ["O", "8c", 0.1897, 0.1965, 0.5295]], "relaxed_in": "r²SCAN", "starting_structure": "a measured one from the Crystallography Open Database"}, "values": {"infrared_active_lines": 33, "strongest_line_cm-1": 516, "its_intensity_km_per_mol": 1801, "total_intensity_km_per_mol": 6658, "highest_polar_longitudinal_frequency_cm-1": 709, "lines": [{"frequency_cm-1": 76, "symmetry": "B1u (∥ c)", "relative_intensity": 0, "raman_active": false, "kinetic_energy": "Ru 51%, O 25%, Ca 24%"}, {"frequency_cm-1": 251, "symmetry": "B1u (∥ c)", "relative_intensity": 9, "raman_active": false, "kinetic_energy": "Ca 61%, O 22%, Ru 16%"}, {"frequency_cm-1": 269, "symmetry": "B2u (∥ b)", "relative_intensity": 14, "raman_active": false, "kinetic_energy": "O 58%, Ca 29%"}, {"frequency_cm-1": 325, "symmetry": "B3u (∥ a)", "relative_intensity": 25, "raman_active": false, "kinetic_energy": "O 49%, Ca 29%, Ru 22%"}, {"frequency_cm-1": 366, "symmetry": "B1u (∥ c)", "relative_intensity": 16, "raman_active": false, "kinetic_energy": "O 79%, Ru 19%"}, {"frequency_cm-1": 373, "symmetry": "B2u (∥ b)", "relative_intensity": 17, "raman_active": false, "kinetic_energy": "O 81%"}, {"frequency_cm-1": 516, "symmetry": "B1u (∥ c)", "relative_intensity": 100, "raman_active": false, "kinetic_energy": "O 80%, Ru 17%", "motion": "stretches Ru–O"}, {"frequency_cm-1": 540, "symmetry": "B2u (∥ b)", "relative_intensity": 66, "raman_active": false, "kinetic_energy": "O 88%", "motion": "stretches Ru–O"}, {"frequency_cm-1": 540, "symmetry": "B3u (∥ a)", "relative_intensity": 52, "raman_active": false, "kinetic_energy": "O 89%", "motion": "stretches Ru–O"}, {"frequency_cm-1": 678, "symmetry": "B3g", "relative_intensity": null, "raman_active": true, "kinetic_energy": "O 92%", "motion": "stretches Ru–O"}], "all_absorbing_lines_cm-1": [76, 135, 156, 172, 185, 185, 207, 211, 224, 242, 248, 251, 269, 281, 286, 306, 307, 318, 325, 350, 366, 373, 381, 397, 477, 478, 482, 516, 540, 540, 543, 549, 659], "their_relative_intensities": [0, 2, 0, 1, 4, 0, 6, 3, 1, 5, 0, 9, 14, 4, 6, 0, 8, 4, 25, 7, 16, 17, 1, 2, 7, 1, 0, 100, 66, 52, 1, 5, 1]}, "ground_state": {"method": "r²SCAN", "program": "dft", "energy_above_hull_meV_per_atom": 21, "magnetic_order": "antiferromagnetic"}, "notes_on_the_results": {"notes": ["Perturbation theory here doesn't take r²SCAN with spin, so the crystal was relaxed again in PBEsol+U, with a U of 3.5 eV on Ru. These results are for that crystal, and the structure that is given is the one from which it began. The new cell is 1.3% smaller, and its gap on the k-mesh is 1.32 eV.", "The Born charges, as means over directions and each element's atoms, are 2.50 for Ca, 4.39 for Ru and −2.34 for O.", "The remaining notes are on the crystal's structure and ground state.", "Without a U, the gap in r²SCAN of a compound with moments on an open d shell can be several times too narrow.", "The ground state leaves out spin–orbit coupling, which is strong on Ru, and can change or remove the moments, and with them the order and any gap."]}, "run_times": {"this_property": ["PBEsol+U single point, 2 runs (28 atoms, 24 k-points, spin-polarised): 43 to 49 s each on 4 vCPUs (Intel Xeon).", "PBEsol+U single point (28 atoms, 120 k-points, spin-polarised): 28 s on 16 vCPUs (AMD EPYC).", "PBEsol+U search for the lowest filling of the orbitals (28 atoms, 8 k-points, spin-polarised, light settings): 82 s on 4 vCPUs (Intel Xeon).", "PBEsol+U relaxation (28 atoms, 24 k-points, spin-polarised, 7 steps): 50 s on 16 vCPUs (AMD EPYC).", "PBEsol+U single point with band energies, 3 runs (28 atoms, 120 k-points, spin-polarised): from 28 s (bands at 17 k-points) to 41 s (bands at 72 k-points) on 16 vCPUs (AMD EPYC), summing to 1.8 min.", "PBEsol+U DFPT Γ-point phonons, permittivity and Born charges with their ground state (28 atoms, 64 k-points, 64-point k-mesh for the field's response in a reduced basis, spin-polarised): 34 min on 16 vCPUs (AMD EPYC).", "Together these used 10 vCPU-hours."]}}